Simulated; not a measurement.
{"formula": "Ba6Ge2NF", "space_group": "P2_1/c", "property": "refractive index and optical absorption", "method": {"name": "r²SCAN+rVV10 by independent particles, moved to HSE06's gap, without excitons, local fields, phonons or spin–orbit coupling", "program": "dft", "known_error": "In our tests on 54 crystals with direct gaps over 1.2 eV, it missed the refractive index measured below the gap by 3% on average, while Abbe numbers were about a quarter too high, and absorption near the edge was often only half the measured."}, "caution": "The crystal's structure or ground state is in some doubt; see the notes after the results.", "values": {"refractive_index_at_long_wavelengths": 3.65, "electronic_permittivity": 13.3, "refractive_index_at_589_nm": 3.27, "refractive_index_at_589_nm_by_polarisation": {"along a": 3.27, "along b": 3.15, "perpendicular to the ab plane": 3.39}, "birefringence_at_long_wavelengths": 0.079, "birefringence_at_589_nm": 0.242, "abbe_number": null, "onset_of_direct_absorption_at_1_per_μm_eV": 0.86, "onset_above_band_gap_eV": 0.07, "onset_of_direct_absorption_at_10_per_μm_eV": 1.3, "direct_absorption_at_589_nm_per_μm": 51, "efficiency_of_an_ideal_solar_cell_0.5_μm_thick_by_direct_absorption_percent": 24.3}, "structure": {"cell": {"a": 7.577, "b": 7.711, "c": 13.216, "beta": 125.01}, "sites": [["Ba", "4e", 0.1605, 0.2179, 0.4588], ["Ba", "4e", 0.2384, 0.7038, 0.4569], ["Ba", "4e", 0.3227, 0.0188, 0.242], ["Ge", "4e", 0.2369, 0.0403, 0.7496], ["N", "2a", 0, 0, 0], ["F", "2d", 0.5, 0, 0.5]], "relaxed_in": "r²SCAN+rVV10", "starting_structure": "a calculated one from the Alexandria database"}, "ground_state": {"method": "r²SCAN+rVV10", "program": "dft", "energy_above_hull_meV_per_atom": 0, "magnetic_order": "none"}, "notes_on_the_results": {"notes": ["Every transition is moved up by 0.17 eV, which makes the least direct gap 0.80 eV, as in HSE06. That is also its band gap, to within 0.02 eV.", "The transition across r²SCAN+rVV10's least direct gap, at Γ, is weak: its Kane energy 2|p|²/m is 0.17 eV, as a mean over polarisations. That is summed over the 2 transitions within about 0.03 eV of the lowest. The first transition at that point whose mean Kane energy is 1 eV or more lies 0.57 eV higher.", "The polarisations' onsets lie close together: their spread, from where one reaches 1 per μm to where all do, is 0.06 eV.", "Up to 8 eV, the mean ε₂, smoothed, has a peak of 18 at 1.9 eV.", "Light of 589 nm lies above the direct gap, so the index there is the real part of a complex one, which we haven't tested and which can change fast with the wavelength. The mean index doesn't rise from 656 nm to 486, where it is 3.90 and 2.84, so it has no Abbe number.", "Sunlight (AM1.5G) offers 55.2 mA/cm² above the band gap of 0.79 eV, of which a film 500 nm thick on a mirror, with no reflection at its front, absorbs 52.3. With only the radiative loss of a perfect absorber with that gap, a film's efficiency would be 24.3%.", "The onsets share the error of HSE06's gap. In our tests on 27 semiconductors to which it gave under 1 eV, HSE06 missed the measured gap by 0.2 eV on average.", "The remaining notes are on the crystal's structure and ground state.", "At its size, the gap in r²SCAN+rVV10 is typically 20 to 40% too narrow, by our tests, and can be under half the real one."]}, "run_times": {"this_property": ["HSE06 single point with band energies (20 atoms, 24 k-points, bands at 4 k-points): 48 s on 32 vCPUs (AMD EPYC).", "r²SCAN+rVV10 single point with independent-particle optics, 2 runs (20 atoms, 60 k-points): 38 s (1 k-point for the optics, 93 empty bands) and 18 min (170 empty bands) on 16 vCPUs (AMD EPYC).", "Together these used 5.5 vCPU-hours."]}}